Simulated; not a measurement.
{"formula": "BaZnF4", "space_group": "I4_1/a", "property": "orbital make-up of the electronic states", "method": {"name": "r²SCAN, with Löwdin's projections of the states", "program": "our DFT code", "known_error": "In our tests on 61 crystals, our DFT code and VASP agreed within 0.05 eV on a centre and 1 point on a share nine times in ten, but another choice of orbitals often changes a share by 10 to 60% of itself, and typically moves a centre by 0.1 eV, or by 0.3 for an early metal's d and 0.7 for a metal's p."}, "notes": ["Our DFT code projects the states on free atoms' orbitals, made orthogonal by Löwdin's method, and our own script averages over energy, so counts and shares are approximate.", "A shell's centre is the mean energy of the middle 80% of its filled states, over all its element's atoms, and its marks are the means around their 10% and 90% points. Its count includes its share of the bonds, so a formally empty shell has one too.", "What a shell has below the lowest energy that is counted, as in the 2s bands of N, O and F, is left out, so its count can be short.", "In our tests against measurement (in arXiv:1505.05245 and arXiv:2007.11150), r²SCAN put the d states of Zn and Cd 1.6 to 3.2 eV too high.", "Energies are from the valence-band top, and states are counted down to −12 eV, or −17 for Ba 5p and Zn 3d. A shell may have gaps between its marks, so its centre is a mean and needn't be a level. Weight in a distant band can pull a mark far out, and the centre too.", "The shares of the highest filled and the lowest empty state are means over any states that are degenerate with them. Those within 0.3 eV can differ, since a flatter band nearby can outweigh that state.", "The empty d shell of Ba is projected on for the shares, and not for the counts.", "The d shell of Ba is wide enough to take in part of the neighbours' states, so its weight in the filled states can be too high.", "These states are calculated without spin–orbit coupling, which would split Ba 5p.", "The remaining notes are on the crystal's structure and ground state.", "The gap of a halide in r²SCAN is typically 25 to 35% too narrow, by our tests."], "caution": "Some of these results are doubtful; see the notes after them.", "values": {"filled_shells": {"Ba 5p": {"electrons_per_atom": 5.9, "centre_eV": -8.59, "lower_mark_eV": -8.7, "upper_mark_eV": -7.0}, "Zn 3d": {"electrons_per_atom": 9.9, "centre_eV": -2.47, "lower_mark_eV": -3.6, "upper_mark_eV": -0.3}, "F 2p": {"electrons_per_atom": 5.8, "centre_eV": -1.6, "lower_mark_eV": -3.5, "upper_mark_eV": -0.3}}, "shares_within_0.3_eV_of_the_valence_band_top_percent": {"F 2p": 64, "Zn 3d": 33, "Ba 5d": 1, "the rest": 2}, "shares_within_0.3_eV_of_the_conduction_band_bottom_percent": {"F 2p": 6, "the rest": 93}, "shares_of_the_highest_filled_state_percent": {"F 2p": 68, "Zn 3d": 29, "the rest": 2}, "shares_of_the_lowest_empty_state_percent": {"F 2p": 5, "the rest": 95}}, "structure": {"origin_choice": 2, "cell": {"a": 5.644, "c": 12.528}, "sites": [["Ba", "4a", 0, 0.25, 0.125], ["Zn", "4b", 0, 0.25, 0.625], ["F", "16f", 0.1439, -0.0006, 0.2945]], "relaxed_in": "r²SCAN", "starting_structure": "a calculated one from the Alexandria database"}, "ground_state": {"method": "r²SCAN", "program": "our DFT code", "energy_above_hull_meV_per_atom": 47, "magnetic_order": "none"}, "notes_on_the_results": {"notes": ["The highest energy at which Ba 5p holds most of the states is −8.43 eV, and the next band begins 4.65 eV above that.", "The rest of the states lies in shells that aren't named, such as most elements' outer s, or in no orbital, as between the atoms. At the conduction-band bottom it is so large that the named shells are a poor description. Most metals' empty p shells aren't projected on, so their neighbours' counts and shares take in part of that weight.", "The remaining notes are on the crystal's structure and ground state.", "Another structure of this formula, a measured one (COD 2104455) in space group Cmc2_1, lies 45 meV per atom below the crystal."]}, "run_times": {"this_property": ["Our DFT code, r²SCAN single point with density of states, 2 runs (12 atoms, 5×5×5 k-mesh, 11×11×11 k-mesh for the density of states): 14 to 15 s each on 16 vCPUs (AMD EPYC).", "Of these, the runs added for the analysis of the shells (methods run: r²SCAN) used 4.0 vCPU-minutes.", "Of these, the runs added for the analysis of the band edges (methods run: r²SCAN) used 3.7 vCPU-minutes.", "A calculation may also rest on runs that weren't added for it."]}}